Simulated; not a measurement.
{"material": "amorphous SiO₂/largely crystalline HfO₂ with an oxide layer of 75% Pm and 25% Ce", "family": "dipole layers between amorphous silica and largely crystalline hafnia", "design": {"dopant": "Ce", "codopant": "Pm", "share": 75}, "added_cations_1e14_per_cm2": {"Ce": 1.81, "Pm": 5.44}, "method": "Learned potentials made this structure. NEP89 quenched the two films, and PET-MAD relaxed them, and then, with every mass set to 25 u, melted the middle of the stack at 5000 K, held it at 3200 K for 4.5 ps, cooled it to 1400 K in 9 ps and then to 100 K, and relaxed it. r²SCAN in our DFT code at 500 eV (PAW, Γ point, dipole correction) then relaxed it for up to 12 steps, towards 0.12 eV/Å. Atoms tagged 0 stayed where the potentials put them, and those tagged 2 moved as one body. The undoped stacks' and crystalline oxides' values were calculated beforehand in our DFT code, with the same PAW files. A threshold shift is the vacuum step of a blank, which is the same stack with a layer of HfO₂, less this stack's. The learned potential is poor for open 4f shells, so it melted La in place of Pm, and only the DFT relaxation tells the two apart. There Pm is trivalent, with its 4f electrons held in the core, so their levels are left out of the gap.", "check_against_measurements": "This method missed its check: for six elements, differences between mean shifts were 0.32 V off, where 0.25 was allowed and predicting no change gives 0.44. That supports a large change's direction, and not its size. The other quantities are unchecked. No measured shift was compared for Ce. No measured shift was compared for Pm.", "limits": "There is no silicon channel, gate metal or fixed charge, and the layer was put at the interface by hand. The potentials have no explicit long-range electrostatics. PET-MAD's energies favour large dipoles more than r²SCAN's do, so it probably exaggerates differences between layers. The slab's free faces can set its gap. The melt's height is fixed by an assumed volume for each oxide, which the added thickness mostly repeats.", "note": "This is one small glass. Its step scatters from glass to glass by 0.6 to 1.2 V, depending on the layer, so only the mean of many is a prediction. A state's shares are as our DFT code divides it among the atoms, and another division would give other shares.", "caution": "Some of these results are doubtful; see the notes after them.", "zero_of_the_shifts": "The blank only adds HfO₂ to HfO₂, which should shift nothing, yet its vacuum step lies 0.26 ± 0.05 V from that of the stack with no layer, for an unknown cause. So the zero of these shifts is unsure by about that much, and those from the blank were mostly more negative than the measured ones.", "threshold_shift_of_all_cells_V": {"mean": -0.546, "standard_error": 0.064, "cells": 127, "mean_from_the_stack_with_no_layer": -0.279}, "r2SCAN": {"vacuum_step_hafnia_less_silica_eV": -0.256, "slab_gap_eV": 1.307, "highest_filled_state_shares": {"O": 0.95, "Si": 0.0, "Hf": 0.04, "Pm": 0.01, "Ce": 0.0}, "lowest_empty_state_shares": {"O": 0.04, "Si": 0.0, "Hf": 0.0, "Pm": 0.0, "Ce": 0.96}, "threshold_shift_V": -0.66, "largest_force_left_eV_per_angstrom": 0.09, "dopants": {"Ce": {"effective_coordination_number": 3.64, "oxygen_bond_angstrom": 2.087, "share_of_its_oxygens_on_Si": 0.33, "share_of_its_oxygens_on_Hf": 0.67}, "Pm": {"effective_coordination_number": 5.52, "oxygen_bond_angstrom": 2.365, "share_of_its_oxygens_on_Si": 0.42, "share_of_its_oxygens_on_Hf": 0.58}}, "Si_O_Si_bridges": 42, "oxygens_on_one_Si": 12, "O_O_bonds": 0}, "structure_from_the_learned_potentials": {"cell_angstrom": [10.5, 10.5, 30.0], "elements": "O O O O O O O O O O Si O O Si O Si O Si Si Si O O Si O Si Si O O O O O O O O O Si Si Si Si O O O O Si Si Si Si O O O O O O Si O Si Si Si O Si Si O O O Si O O O O O O O O O Hf O O Hf O O O O Hf Hf O Hf Hf O O O O O O O Hf Hf Hf O O O Hf O O O O Hf O O O O O Hf Hf O O O O Hf O O O Hf Hf O O Hf Hf O O O Hf O Hf O O Hf Hf O Hf O Hf O O O O Pm O O O O O O Pm Ce Pm Pm Pm O Ce O O O Pm O O", "tags": "111111010110011001101100110001111110100000001100101011010100010101000000212212122222111121121111122112211112221212222211212122112222211111212211111111111111111111111", "positions_angstrom": [[3.727, 10.308, 15.35], [5.668, 5.913, 13.308], [9.278, 9.727, 11.028], [1.09, 0.542, 10.472], [9.946, 5.228, 11.316], [0.505, 4.961, 13.718], [4.453, 9.65, 7.035], [0.634, 2.962, 11.733], [8.537, 1.467, 6.587], [8.364, 7.232, 10.661], [4.249, 5.79, 12.555], [7.376, 3.233, 5.274], [0.946, 4.693, 7.276], [3.989, 2.808, 12.362], [5.925, 0.144, 10.868], [6.876, 3.673, 9.197], [5.668, 2.308, 6.799], [5.899, 9.398, 11.858], [1.521, 2.198, 10.643], [7.638, 4.477, 6.315], [7.547, 4.711, 10.241], [6.995, 2.105, 9.602], [7.037, 1.801, 6.059], [3.736, 7.984, 9.094], [3.624, 0.14, 13.8], [10.249, 10.251, 9.849], [4.227, 7.091, 6.688], [0.634, 2.072, 6.867], [2.06, 8.692, 7.169], [9.393, 7.707, 13.067], [5.533, 2.837, 12.031], [4.356, 5.866, 10.849], [4.779, 9.764, 12.96], [8.917, 3.478, 13.048], [3.194, 7.011, 12.888], [10.15, 5.696, 7.299], [3.067, 9.526, 16.609], [1.544, 3.213, 7.605], [5.978, 0.838, 9.446], [6.539, 0.26, 5.682], [0.088, 8.867, 9.001], [5.784, 6.479, 8.664], [7.687, 3.846, 7.813], [4.573, 2.698, 7.925], [5.658, 8.266, 17.232], [4.882, 7.02, 9.889], [0.469, 8.68, 7.419], [9.09, 5.178, 6.174], [5.336, 8.181, 10.936], [5.279, 3.87, 8.839], [7.286, 8.899, 12.471], [10.352, 9.984, 6.643], [5.229, 3.618, 15.997], [8.715, 8.369, 11.784], [9.738, 0.863, 8.774], [10.245, 4.138, 12.513], [5.798, 6.813, 7.057], [8.846, 5.721, 10.264], [4.536, 1.378, 8.881], [9.944, 0.983, 7.173], [3.575, 8.362, 7.505], [6.246, 6.789, 17.012], [6.461, 5.6, 6.228], [3.777, 1.742, 13.631], [6.073, 9.755, 6.898], [3.039, 2.146, 11.188], [9.519, 5.755, 8.792], [6.605, 8.215, 6.746], [3.15, 3.108, 7.264], [6.627, 10.364, 8.314], [1.504, 2.949, 9.192], [10.481, 7.232, 6.902], [4.607, 1.273, 22.909], [8.042, 5.032, 15.44], [1.105, 7.994, 24.299], [1.102, 9.248, 22.715], [9.648, 0.316, 16.944], [6.354, 5.41, 23.198], [2.273, 10.005, 13.177], [1.107, 6.523, 22.911], [6.353, 4.035, 24.668], [8.101, 9.25, 22.716], [9.854, 5.411, 23.198], [4.607, 2.742, 24.3], [6.209, 4.923, 21.123], [3.762, 3.527, 17.191], [8.065, 4.082, 20.627], [7.609, 1.056, 14.307], [8.104, 6.526, 22.908], [0.866, 5.208, 19.031], [1.265, 2.571, 18.675], [1.108, 3.997, 22.719], [3.266, 7.933, 20.271], [8.221, 0.42, 19.299], [1.026, 9.146, 20.596], [10.227, 8.786, 17.21], [2.532, 1.152, 19.409], [2.856, 1.595, 24.726], [2.854, 4.036, 24.677], [1.609, 8.907, 16.251], [1.017, 3.85, 20.512], [9.85, 1.596, 24.726], [2.856, 6.846, 24.726], [6.848, 1.383, 17.042], [6.738, 2.931, 19.606], [5.065, 8.65, 20.734], [6.752, 7.772, 20.831], [6.354, 9.286, 24.674], [8.105, 1.278, 22.9], [4.605, 6.525, 22.907], [8.829, 8.373, 18.683], [9.852, 0.16, 23.199], [4.451, 3.915, 20.527], [6.353, 6.844, 24.725], [9.854, 6.846, 24.724], [4.611, 9.249, 22.713], [4.602, 3.998, 22.717], [2.854, 0.16, 23.198], [0.807, 0.037, 19.052], [3.259, 0.052, 17.832], [1.104, 1.273, 22.915], [8.27, 9.172, 20.538], [4.606, 7.994, 24.298], [9.716, 2.766, 20.341], [2.855, 9.287, 24.667], [8.105, 2.744, 24.294], [7.889, 0.06, 15.877], [2.734, 2.676, 20.824], [8.105, 4.002, 22.713], [6.359, 1.593, 24.723], [8.104, 7.995, 24.299], [9.853, 4.038, 24.67], [6.357, 0.158, 23.198], [9.87, 7.845, 20.937], [6.221, 10.398, 20.997], [9.84, 6.574, 19.353], [9.824, 1.563, 18.616], [9.883, 5.201, 21.102], [1.105, 2.746, 24.303], [0.938, 7.958, 18.9], [2.856, 5.408, 23.203], [9.85, 9.287, 24.671], [9.915, 10.341, 21.163], [2.714, 10.432, 21.007], [5.657, 9.029, 18.688], [6.882, 3.187, 13.876], [6.361, 9.175, 16.082], [3.514, 4.32, 12.783], [2.359, 4.716, 16.61], [8.222, 5.39, 19.119], [9.191, 3.085, 17.483], [2.934, 5.171, 20.931], [6.986, 4.435, 17.384], [2.664, 8.973, 11.311], [7.388, 7.087, 14.762], [10.493, 4.536, 16.312], [2.769, 6.546, 18.546], [8.973, 8.734, 15.618], [6.167, 0.926, 18.903], [1.07, 8.018, 11.555], [4.224, 2.275, 18.84], [10.172, 6.673, 17.035], [1.03, 7.246, 13.834], [4.01, 8.191, 16.907], [4.47, 4.78, 18.585]]}, "structure_after_r2SCAN": {"cell_angstrom": [10.5, 10.5, 30.0], "elements": "O O O O O O O O O O Si O O Si O Si O Si Si Si O O Si O Si Si O O O O O O O O O Si Si Si Si O O O O Si Si Si Si O O O O O O Si O Si Si Si O Si Si O O O Si O O O O O O O O O Hf O O Hf O O O O Hf Hf O Hf Hf O O O O O O O Hf Hf Hf O O O Hf O O O O Hf O O O O O Hf Hf O O O O Hf O O O Hf Hf O O Hf Hf O O O Hf O Hf O O Hf Hf O Hf O Hf O O O O Pm O O O O O O Pm Ce Pm Pm Pm O Ce O O O Pm O O", "tags": "111111010110011001101100110001111110100000001100101011010100010101000000212212122222111121121111122112211112221212222211212122112222211111212211111111111111111111111", "positions_angstrom": [[3.547, 10.252, 15.212], [5.574, 5.939, 13.158], [9.3, 9.685, 11.048], [1.094, 0.506, 10.425], [9.926, 5.169, 11.275], [0.293, 4.702, 13.704], [4.453, 9.65, 7.035], [0.61, 2.868, 11.688], [8.537, 1.467, 6.587], [8.347, 7.231, 10.58], [4.121, 5.758, 12.529], [7.376, 3.233, 5.274], [0.946, 4.693, 7.276], [3.95, 2.804, 12.276], [5.938, 0.131, 10.861], [6.876, 3.673, 9.197], [5.668, 2.308, 6.799], [5.906, 9.377, 11.836], [1.511, 2.128, 10.602], [7.638, 4.477, 6.315], [7.515, 4.737, 10.224], [7.003, 2.102, 9.586], [7.037, 1.801, 6.059], [3.736, 7.984, 9.094], [3.572, 0.126, 13.658], [10.248, 10.239, 9.852], [4.227, 7.091, 6.688], [0.634, 2.072, 6.867], [2.06, 8.692, 7.169], [9.281, 7.482, 12.995], [5.471, 2.919, 11.885], [4.125, 5.988, 10.83], [4.713, 9.682, 12.884], [8.761, 3.283, 12.735], [3.033, 6.912, 12.993], [10.15, 5.696, 7.299], [2.852, 9.237, 16.282], [1.544, 3.213, 7.605], [5.978, 0.838, 9.446], [6.539, 0.26, 5.682], [0.088, 8.867, 9.001], [5.784, 6.479, 8.664], [7.687, 3.846, 7.813], [4.573, 2.698, 7.925], [5.386, 7.952, 16.725], [4.869, 7.029, 9.871], [0.469, 8.68, 7.419], [9.09, 5.178, 6.174], [5.4, 8.148, 10.899], [5.279, 3.87, 8.839], [7.279, 8.832, 12.448], [10.352, 9.984, 6.643], [5.082, 3.566, 15.426], [8.707, 8.308, 11.754], [9.738, 0.863, 8.774], [10.126, 3.981, 12.394], [5.798, 6.813, 7.057], [8.831, 5.714, 10.244], [4.536, 1.378, 8.881], [9.944, 0.983, 7.173], [3.575, 8.362, 7.505], [6.057, 6.508, 16.551], [6.461, 5.6, 6.228], [3.802, 1.724, 13.55], [6.073, 9.755, 6.898], [3.029, 2.116, 11.127], [9.519, 5.755, 8.792], [6.605, 8.215, 6.746], [3.15, 3.108, 7.264], [6.627, 10.364, 8.314], [1.504, 2.949, 9.192], [10.481, 7.232, 6.902], [4.176, 1.048, 22.349], [7.904, 4.76, 15.143], [0.674, 7.769, 23.739], [0.671, 9.023, 22.156], [9.292, 0.175, 16.453], [5.922, 5.184, 22.639], [2.235, 10.096, 12.936], [0.676, 6.297, 22.351], [5.922, 3.81, 24.109], [7.67, 9.025, 22.156], [9.423, 5.186, 22.639], [4.175, 2.517, 23.741], [5.786, 4.734, 20.58], [3.541, 3.396, 16.531], [7.625, 3.822, 20.089], [7.317, 0.82, 13.839], [7.673, 6.3, 22.349], [0.358, 4.937, 18.424], [0.744, 2.288, 18.258], [0.676, 3.772, 22.159], [2.94, 7.619, 19.668], [7.732, 0.146, 18.731], [0.591, 8.929, 20.062], [9.975, 8.673, 16.79], [2.111, 0.912, 18.848], [2.425, 1.37, 24.166], [2.423, 3.811, 24.117], [1.377, 8.775, 15.809], [0.615, 3.592, 19.967], [9.418, 1.371, 24.166], [2.425, 6.621, 24.167], [6.404, 1.138, 16.508], [6.167, 2.732, 19.108], [4.652, 8.399, 20.181], [6.342, 7.531, 20.324], [5.923, 9.061, 24.114], [7.674, 1.053, 22.34], [4.173, 6.3, 22.347], [8.509, 8.089, 18.165], [9.421, -0.065, 22.64], [4.092, 3.716, 19.946], [5.922, 6.619, 24.166], [9.423, 6.621, 24.165], [4.179, 9.024, 22.154], [4.17, 3.772, 22.158], [2.423, -0.065, 22.639], [0.402, -0.293, 18.411], [3.023, -0.47, 17.664], [0.672, 1.048, 22.356], [7.805, 8.946, 19.982], [4.175, 7.769, 23.739], [9.253, 2.534, 19.906], [2.424, 9.062, 24.108], [7.673, 2.519, 23.735], [7.541, -0.177, 15.416], [2.422, 2.424, 20.231], [7.673, 3.777, 22.153], [5.928, 1.368, 24.164], [7.672, 7.77, 23.74], [9.422, 3.813, 24.11], [5.926, -0.068, 22.638], [9.433, 7.641, 20.512], [5.775, 10.178, 20.429], [9.432, 6.359, 18.997], [9.344, 1.316, 18.183], [9.489, 4.963, 20.574], [0.673, 2.521, 23.743], [0.539, 7.624, 18.44], [2.424, 5.183, 22.644], [9.418, 9.062, 24.111], [9.494, 10.154, 20.552], [2.248, 10.197, 20.458], [5.424, 8.748, 18.155], [6.826, 2.987, 13.666], [6.053, 8.857, 15.551], [3.408, 4.288, 12.716], [2.02, 4.501, 16.144], [7.834, 5.194, 18.644], [8.69, 2.869, 17.134], [2.46, 4.923, 20.27], [6.664, 4.246, 16.955], [2.614, 8.602, 11.469], [7.306, 6.853, 14.493], [10.148, 4.318, 16.028], [2.32, 6.198, 18.071], [8.658, 8.584, 15.283], [5.659, 0.663, 18.327], [0.924, 7.878, 11.622], [3.704, 2.012, 18.022], [10.233, 6.593, 16.066], [0.761, 6.926, 13.955], [3.725, 7.826, 16.433], [4.151, 4.59, 18.021]]}, "notes_on_the_results": {"known_limit": "Where our DFT code holds a lanthanide's 4f shell in the core, it uses pslibrary's PAW files with an added f projector. That projector was set by agreement with VASP, so a repeat in VASP isn't wholly independent. "}, "run_times": ["melt and quench of 2 cells with the learned potential PET-MAD, 64 runs (165 atoms): 2,588 to 6,067 s each on 4 vCPUs (AMD EPYC, Intel Xeon).", "r²SCAN relaxation in our DFT code, 128 runs (165 atoms): 529 to 2,604 s each on 16 vCPUs (AMD EPYC, Intel Xeon).", "HSE06 single point in our DFT code, 4 runs (165 atoms): 817 to 1,322 s each on 16 vCPUs (AMD EPYC, Intel Xeon)."]}